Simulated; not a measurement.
{"formula": "Ru2Pt", "space_group": "P-3m1", "property": "Bader charges", "method": {"name": "r²SCAN, with Bader's analysis of the density", "program": "our DFT code", "known_error": "In our tests on over 100 crystals, our DFT code's and VASP's mean charges of an element differed by 0.01 e in the median, and by about 0.3 e at most, in perchlorates, where our DFT code's match a calculation with all the electrons."}, "notes": ["A Bader charge is not an oxidation state: in a salt it's usually smaller, and in an alloy it also counts how the atoms share the space.", "Our own script averages the atoms' charges, and gives any maximum of the density on a bond between two like atoms of a non-metal or metalloid to those atoms.", "Electrons between the atoms, as in an electride, count as an atom's unless the density has a maximum there.", "The values leave out spin–orbit coupling."], "caution": "The crystal's structure or ground state is in some doubt; see the notes after the results.", "structure": {"cell": {"a": 2.707, "c": 6.689}, "sites": [["Ru", "2d", "1/3", "2/3", 0.3475], ["Pt", "1a", 0, 0, 0]], "relaxed_in": "r²SCAN", "starting_structure": "a calculated one from the Alexandria database"}, "values": {"mean_charges_e": {"Ru": 0.14, "Pt": -0.28}, "mean_basin_volumes_Å3": {"Ru": 13.4, "Pt": 15.7}}, "ground_state": {"method": "r²SCAN", "program": "our DFT code", "energy_above_hull_meV_per_atom": 49, "magnetic_order": "none"}, "repeats": [{"of": "Bader's analysis", "report": ["The program critic2 divided VASP's r²SCAN density of our DFT code's structure among the atoms by Bader's method.", "Bader charges, in e, as each element's mean: Ru +0.14 and Pt −0.28."]}], "notes_on_the_results": {"notes": ["The remaining notes are on the crystal's structure and ground state.", "Another structure of this formula, one from Alexandria in space group I4/mmm, lies 40 meV per atom below the crystal."]}, "run_times": {"this_property": ["Our DFT code, r²SCAN single point with Bader charges (3 atoms, 4,608 k-points): 22 s on 4 vCPUs (Intel Xeon)."]}}